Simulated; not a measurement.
{"conductor": "NiAl (CsCl type)", "boundary": "Σ7 (321)[-111] symmetric tilt boundary", "disorientation_deg": 38.2, "guest": "Ti in place of Ni", "series": ["The resistance that guests add to the Σ7 (321)[-111] symmetric tilt boundary of NiAl (CsCl type)", "The resistance that Ti adds to conductors' grain boundaries"], "method": "Landauer transmission at zero bias between two semi-infinite perfect crystals, from plane-wave PAW DFT in our DFT code, in r²SCAN, PBEsol and LAK (the meta-GGA of Lebeda, Aschebrock and Kümmel), all on one structure. The junction's potential comes from a slab of 132 atoms, with about 15 Å or more of each crystal, k-points that span 38 Å or more, a Gaussian smearing of 0.1 eV and no search for lower electronic states. Each crystal's potential comes from a bulk run of its own. The plane waves fade out smoothly around 480 eV in r²SCAN, 360 eV in PBEsol and 570 eV in LAK. The conductance per area, G, is averaged over the electrons' energies at 300 K, with the atoms at rest, and is summed over 413 inequivalent k-points in r²SCAN, which the program refined. With G₁ and G₂ the perfect crystals' ballistic conductances, the specific resistance is 1/G − (1/G₁ + 1/G₂)/2, a formula that takes the arriving electrons' directions to be randomised. 1 fΩ m² is 10⁻¹⁵ Ω m². Those sizes and methods are of the cell with 3.26 guests per nm². The clean boundary has the same cutoffs, in its own repeat.", "structure_found_by": "The clean boundary is flat, ordered and at 0 K. 787 trials on interatomic potentials, ranked by the learned potential PET-MAD, proposed its forms, at the crystal's own composition. r²SCAN relaxed the best in a periodic bicrystal, whose boundaries are about 13 Å apart, and this is the lowest that ended soundly, or the simplest that ties with it. It was then set between two perfect crystals at r²SCAN's lattice, which were held at the offset of that bicrystal's grains, and r²SCAN relaxed the 20 Å between them again, in a slab with about 7 Å or more of each. At 1.09 guests per nm², a learned potential proposed the guest's sites, r²SCAN relaxed 8 of them, and the lowest sound one was taken. Each denser cell starts from that site in a smaller repeat, with no new search, so it needn't be the lowest form at its coverage, and whether it would form wasn't calculated. Every cell was relaxed as a bicrystal with guests at one of its two boundaries, whose grains could part and slide, and then between perfect crystals as the clean one was. The guests are an ordered array, and not a random one. The dilute guest had no moment over 0.1 μB, so no cell has spin.", "tests": "On 15 ordered grain boundaries in 11 conductors, 25 Å of each crystal in the slab changed the resistance by at most 0.5%. Relaxing a region about 10 Å thicker around each of those boundaries changed its resistance by at most 2%. As a second code, SIESTA with TBtrans repeated 200 of our smaller ordered boundaries in PBEsol, on the same structures and by the same formula. Of those, 95 had a guest, and 183 were drawn at random. It gave no result on 2 more. Our DFT code's whole resistance differed from SIESTA's by a median 1.3%, and by at most 20%. In seven null tests, in which the guest was the host's own atom in a shaken supercell, the resistance came within 1.5% of the clean boundary's, and our margin for a real change is twice that. Without the refined run, what the guests add in the main method moved by a median 0.2% of the clean boundary's resistance, and by at most 3%, in 51 cells of 19 cases. A null test at copper's coherent twin was then 3.6% off, so without that run the margin is 7% at a boundary that reflects under a tenth.", "lab_check": "We found no usable measurement of what a known amount of an impurity adds to a boundary's resistance. On elemental metals' clean boundaries this method missed its lab check, as in earlier studies, since real polycrystals resisted up to several times as much.", "the_dilute_site": {"about": "In r²SCAN, PBEsol and RPBE, on r²SCAN's structures, scaled to each method's lattice, at a fixed length and at 0 K. A negative energy favours the boundary over the guest's lowest such site in the bulk. In 20 tests, twice the area moved such an energy by about 0.04 eV on average (3 to 6% of the mean size), and by 0.2 eV at most. The lab check above isn't of these energies.", "sort": "in place of Ni", "distance_from_the_boundary's_plane_A": 1.5, "segregation_energy_eV": {"r²SCAN": -1.19, "PBEsol": -1.13, "RPBE": -1.01}}, "by_coverage": [{"guests_per_nm2": 1.09, "guests'_spacing_along_their_rows_and_between_those_A": [9.1, 10.1], "doubts": ["Some of these results are doubtful; see the notes after them."], "results": {"r²SCAN": {"specific_resistance_fOhm_m2": 0.925, "conductance_per_fOhm_m2": 0.531, "perfect_crystal's_ballistic_conductance_per_fOhm_m2": 1.04, "percent_of_channels_reflected": 49.1, "program's_estimate_of_the_k_sum's_error_in_the_conductance_percent": 0.6}, "PBEsol": {"specific_resistance_fOhm_m2": 0.898, "conductance_per_fOhm_m2": 0.54, "perfect_crystal's_ballistic_conductance_per_fOhm_m2": 1.05, "percent_of_channels_reflected": 48.5, "program's_estimate_of_the_k_sum's_error_in_the_conductance_percent": 0.6}, "LAK": {"specific_resistance_fOhm_m2": 0.975, "conductance_per_fOhm_m2": 0.5171, "perfect_crystal's_ballistic_conductance_per_fOhm_m2": 1.04, "percent_of_channels_reflected": 50.4, "program's_estimate_of_the_k_sum's_error_in_the_conductance_percent": 0.6}}, "clean_boundary's_specific_resistance_fOhm_m2": {"r²SCAN": 0.739, "PBEsol": 0.709, "LAK": 0.79}, "added_resistance_fOhm_m2": {"r²SCAN": 0.186, "PBEsol": 0.189, "LAK": 0.184}, "added_as_percent_of_the_clean": {"r²SCAN": 25, "PBEsol": 27, "LAK": 23}, "agreement": "All 3 methods with a value have it raise the resistance, by 23% to 27%.", "in_r²SCAN": {"guest's_neighbours_within_1.25_times_its_shortest_bonds_A": {"Ni": [2.55, 2.62, 2.8, 3.14, 3.16], "Al": [2.57, 2.63, 2.64, 2.72, 2.77, 2.84, 2.85, 3.01]}, "widening_over_the_clean_boundary_A": 0.07, "grains'_slide_from_the_start_A": 0.04, "largest_change_in_a_distance_under_3.5_A_from_the_start_A": 0.05, "guest's_Bader_charge_e": "left out, as the program doubted its basins"}, "notes_on_the_results": {"doubts": ["In r²SCAN and PBEsol and LAK this cell or the clean one lacks the second, refined self-consistent run, so their difference is less sure."]}}, {"guests_per_nm2": 3.26, "guests'_spacing_along_their_rows_and_between_those_A": [5.0, 6.2], "doubts": ["Some of these results are doubtful; see the notes after them."], "results": {"r²SCAN": {"specific_resistance_fOhm_m2": 1.06, "conductance_per_fOhm_m2": 0.4959, "perfect_crystal's_ballistic_conductance_per_fOhm_m2": 1.05, "percent_of_channels_reflected": 52.6, "program's_estimate_of_the_k_sum's_error_in_the_conductance_percent": 0.7}, "PBEsol": {"specific_resistance_fOhm_m2": 1.04, "conductance_per_fOhm_m2": 0.501, "perfect_crystal's_ballistic_conductance_per_fOhm_m2": 1.05, "percent_of_channels_reflected": 52.3, "program's_estimate_of_the_k_sum's_error_in_the_conductance_percent": 0.7}, "LAK": {"specific_resistance_fOhm_m2": 1.08, "conductance_per_fOhm_m2": 0.4904, "perfect_crystal's_ballistic_conductance_per_fOhm_m2": 1.04, "percent_of_channels_reflected": 53.0, "program's_estimate_of_the_k_sum's_error_in_the_conductance_percent": 0.7}}, "clean_boundary's_specific_resistance_fOhm_m2": {"r²SCAN": 0.739, "PBEsol": 0.709, "LAK": 0.79}, "added_resistance_fOhm_m2": {"r²SCAN": 0.322, "PBEsol": 0.334, "LAK": 0.289}, "added_as_percent_of_the_clean": {"r²SCAN": 44, "PBEsol": 47, "LAK": 37}, "agreement": "All 3 methods with a value have it raise the resistance, by 37% to 47%.", "in_r²SCAN": {"guest's_neighbours_within_1.25_times_its_shortest_bonds_A": {"Al": [2.51, 2.57, 2.58, 2.67, 2.76, 2.84, 2.93, 3.14], "Ni": [2.52, 2.58, 2.72]}, "widening_over_the_clean_boundary_A": 0.18, "grains'_slide_from_the_start_A": 0.27, "largest_change_in_a_distance_under_3.5_A_from_the_start_A": 0.22, "guest's_Bader_charge_e": 0.86}, "notes_on_the_results": {"doubts": ["In r²SCAN and PBEsol and LAK this cell or the clean one lacks the second, refined self-consistent run, so their difference is less sure."]}}], "the_boundary": {"about": "In r²SCAN, for the clean boundary in the periodic bicrystal. A bond joins unlike atoms within 3.1 Å. An atom is disturbed if its neighbours lie, as a root mean square, over a tenth of the shortest bond from their places in either grain.", "lattice_constants_A": [2.864, 2.864, 2.864], "energy_J_m2": 1.101, "excess_volume_A3_per_A2": 0.23, "repeat's_area_A2": 30.7, "the_boundary's_plane_is": "no mirror or glide plane", "disturbed_atoms_per_nm2": 52.1, "net_bonds_missing_per_nm2": 16.3, "shortest_distances_A": {"bicrystal": {"Al–Al": 2.64, "Al–Ni": 2.34, "Ni–Ni": 2.56}, "bulk": {"Al–Al": 2.86, "Al–Ni": 2.48, "Ni–Ni": 2.86}}}, "structure_at_3.26_guests_per_nm2": {"guest's_place_among_the_atoms_between_counted_from_0": 23, "repeat_in_the_plane_A": [[4.9602, 0.0, 0.0], [1.6534, 6.1864, 0.0]], "lower_crystal": {"fills_the_heights_below_A": 3.176, "vectors_A": [[-4.9602, 0.0, 0.0], [-1.6534, -6.1864, 0.0], [1.6534, 2.2094, 0.7654]], "atoms_A": [["Ni", 4.887, 4.339, 6.621], ["Al", 5.714, 4.781, 8.917]]}, "atoms_between_A": [["Al", 2.404, 1.687, 3.558], ["Ni", 4.882, 1.686, 3.568], ["Al", 4.065, 3.899, 4.331], ["Ni", 1.59, 3.895, 4.324], ["Al", 5.706, 6.101, 5.087], ["Ni", 3.224, 6.104, 5.087], ["Al", 0.747, 2.134, 5.853], ["Ni", 3.229, 2.135, 5.851], ["Ni", 4.887, 4.345, 6.642], ["Al", 2.409, 4.344, 6.639], ["Ni", 4.86, 0.362, 7.367], ["Al", 2.387, 0.354, 7.374], ["Ni", 1.579, 2.567, 8.129], ["Al", 4.055, 2.582, 8.157], ["Al", 5.738, 4.791, 8.964], ["Ni", 3.253, 4.785, 8.988], ["Al", 0.687, 0.79, 9.62], ["Ni", 3.166, 0.788, 9.653], ["Al", 2.389, 3.043, 10.412], ["Ni", 4.917, 3.069, 10.481], ["Al", 4.18, 5.198, 11.329], ["Ni", 1.422, 1.27, 11.807], ["Al", 3.879, 1.36, 11.817], ["Ti", 1.736, 5.259, 11.917], ["Ni", 3.046, 3.32, 12.862], ["Al", 5.495, 3.128, 12.977], ["Al", 2.343, 0.838, 13.944], ["Ni", 4.824, 0.878, 13.942], ["Ni", 4.786, 4.772, 14.602], ["Al", 2.298, 4.778, 14.658], ["Ni", 3.286, 2.592, 15.445], ["Al", 0.757, 2.578, 15.561], ["Ni", 1.531, 0.348, 16.181], ["Al", 4.006, 0.347, 16.196], ["Al", 4.041, 4.352, 16.966], ["Ni", 1.57, 4.349, 16.988], ["Al", 2.395, 2.13, 17.734], ["Ni", 4.856, 2.121, 17.768], ["Ni", 4.855, 6.108, 18.507], ["Al", 2.379, 6.107, 18.512], ["Ni", 3.205, 3.903, 19.274], ["Al", 5.687, 3.904, 19.275], ["Ni", 1.545, 1.693, 20.03], ["Al", 4.025, 1.685, 20.048], ["Al", 4.032, 5.668, 20.805], ["Ni", 1.553, 5.664, 20.821], ["Al", 2.38, 3.452, 21.57], ["Ni", 4.859, 3.454, 21.569], ["Al", 0.73, 1.246, 22.337], ["Ni", 3.213, 1.244, 22.343], ["Al", 5.685, 5.22, 23.106], ["Ni", 3.205, 5.221, 23.098]], "upper_crystal": {"fills_the_heights_above_A": 23.487, "vectors_A": [[4.9602, 0.0, 0.0], [1.6534, 6.1864, 0.0], [-1.6534, -2.2094, 0.7654]], "atoms_A": [["Ni", 1.554, 1.686, 20.043], ["Al", 0.727, 1.244, 22.339]]}}, "run_times": ["r²SCAN relaxation between two leads, in our DFT code (88 atoms): 15 s on one H200.", "r²SCAN relaxation of a bicrystal and its third vector, in our DFT code, 2 runs (204 atoms): 167 to 232 s each on 32 vCPUs (AMD EPYC 9755, Intel Xeon).", "r²SCAN relaxation between two leads, in our DFT code, 2 runs (88 to 264 atoms): 133 to 513 s each on 32 vCPUs (AMD EPYC, AMD EPYC 9755).", "r²SCAN transmission in our DFT code (396 atoms): 266 s on one H100.", "PBEsol transmission in our DFT code (396 atoms): 210 s on one H100.", "LAK transmission in our DFT code (396 atoms): 723 s on one H100.", "r²SCAN transmission in our DFT code, 2 runs (132 atoms): 949 to 1,611 s each on 32 vCPUs (AMD EPYC 9755).", "PBEsol transmission in our DFT code, 2 runs (132 atoms): 418 to 556 s each on 32 vCPUs (AMD EPYC).", "LAK transmission in our DFT code, 2 runs (132 atoms): 1,148 to 3,815 s each on 32 vCPUs (AMD EPYC, AMD EPYC 9755).", "r²SCAN relaxation of a bicrystal and its third vector, in our DFT code, 2 runs (68 atoms): 66 to 216 s each on 16 vCPUs (AMD EPYC, Intel Xeon)."]}